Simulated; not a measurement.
{"formula": "Mn2FeIrP2", "space_group": "Pmc2_1", "property": "magnetic ground state among collinear orders", "method": {"name": "r²SCAN", "program": "dft", "known_error": "On metals of V to Ni other than oxides and halides in our tests, it told rightly whether a magnet has a net moment or is an antiferromagnet in 82 of 96, made strong magnets' net moments 14% too large on average, and gave moments to 13 of 22 that have no magnetic order. Its competing phases and elements may have used any of our builds. Put on one zero, their energies agreed within 0.13 meV per atom in nine of ten, but about one magnetic run in fifty ended in another state."}, "notes": ["The moments are spins alone, and a site's is that within a sphere whose radius is about 0.4 of its atom's shortest bond.", "A label such as Mn1 counts that element's sites, in the structure's order.", "The values with spin–orbit coupling rest on a further run, with no atom moved and the spins started along c. All the others leave it out.", "r²SCAN puts the magnetic metals Cr, Fe and Co too low in energy beside many of their compounds, so one that has been made can seem unstable, most of all where that element is among its competing phases.", "Plain r²SCAN's moments in the antiferromagnetic metals that we tested were about right where the measured ones are large, but 1 to 2 μB too high where those are about 2 μB or less. Plain r²SCAN also gives moments, small or large, to many metals that have no magnetic order.", "r²SCAN's large moments on Mn made several metals' volumes over 5% too large in our tests."], "caution": "Some of these results are doubtful; see the notes after them.", "structure": {"cell": {"a": 3.706, "b": 6.817, "c": 6.116}, "sites": [["Mn", "2a", 0, 0.0775, 0], ["Mn", "2b", 0.5, 0.4199, 0.0429], ["Fe", "2a", 0, 0.318, 0.3729], ["Ir", "2b", 0.5, 0.1841, 0.6737], ["P", "2a", 0, 0.3869, 0.7397], ["P", "2b", 0.5, 0.1403, 0.2918]], "relaxed_in": "r²SCAN", "starting_structure": "a calculated one, made by putting other elements into a structure from the Materials Project or the Crystallography Open Database and relaxing it with the learned potential PET-OMat"}, "values": {"magnetic_order": "antiferromagnetic", "kind_of_order_is_decided_in_this_method": true, "net_moment_μB_per_formula_unit": 0.0, "site_moments_μB": {"Mn1": [3.71, -3.71], "Mn2": [3.44, -3.44], "Fe": [1.32, -1.32], "Ir": [0.04, -0.04]}, "with_spin_orbit": {"sizes_of_spin_moments_μB": {"Mn": {"from": 3.44, "to": 3.71}, "Fe": 1.32}}, "without_it_on_the_same_k_points": {"sizes_of_spin_moments_μB": {"Mn": {"from": 3.44, "to": 3.71}, "Fe": 1.32}}, "list_of_orders": [{"order": "the ground state's order (spins opposed in none of the Fe–Mn2 pairs at 2.78 Å, none of the Fe–Mn1 pairs at 2.81 Å, all of the Fe–Mn2 pairs at 2.83 Å and all of the Mn2–Mn2 pairs at 3.25 Å)", "energy_meV_per_magnetic_atom": -22}, {"order": "parallel spins (0.3 μB on Fe)", "energy_meV_per_magnetic_atom": 0}, {"order": "spins opposed in half of the Fe–Mn2 pairs at 2.78 Å, none of the Fe–Mn1 pairs at 2.81 Å, half of the Fe–Mn2 pairs at 2.83 Å and all of the Mn2–Mn2 pairs at 3.25 Å", "energy_meV_per_magnetic_atom": 18.9}, {"order": "spins opposed in all of the Fe–Mn2 pairs at 2.78 Å, half of the Fe–Mn1 pairs at 2.81 Å, none of the Fe–Mn2 pairs at 2.83 Å and all of the Mn2–Mn2 pairs at 3.25 Å (1.6 μB on Fe)", "energy_meV_per_magnetic_atom": 80}]}, "ground_state": {"method": "r²SCAN", "program": "dft", "energy_above_hull_meV_per_atom": 19}, "notes_on_the_results": {"notes": ["By their coarse meshes of k-points, the list's energies can be several meV off.", "Spins are parallel out to 2.81 Å, and opposed in all of the Fe–Mn2 pairs at 2.83 Å and in all of the Mn1–Mn2 pairs at 2.99 Å.", "This is the lowest state found from 54 collinear starts. The list's distances and energies, per Mn or Fe atom, are from rougher runs with fewer k-points, on one structure close to the final one. With the two compared states relaxed and with the full k-points, this state lies 8.7 meV per Mn or Fe atom below parallel spins. The list leaves out further states, from +23 up."]}}